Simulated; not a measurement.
{"formula": "B6C", "space_group": "R-3m", "property": "surface energy and work function", "of": {"face": "(0 0 0 1)", "termination": "3 B, with C at 0.12 Å beneath it as cut"}, "method": {"name": "r²SCAN on a slab", "program": "dft", "known_error": "In our r²SCAN tests, work functions were 0.2 eV too low on average and up to 0.7 (37 faces of 16 crystals), and five elements' mean surface energies within 21% of measurement; compounds' are untested."}, "notes": ["The surface stress is rough: in our test on one face of a metal, it went from 0.8 to 1.9 N/m with the mesh and the thickness.", "The cut breaks 45.1 B–B (1.78 Å) bonds per nm², for the two new faces together.", "The slab is bare and stoichiometric. A learned potential (PET-OMat) chose its cut and starting positions, from which r²SCAN relaxed it. A reconstruction may have been missed, and no other thickness was tried."], "structure": {"cell": {"a": 5.541, "c": 12.218}, "sites": [["B", "18h", 0.1125, 0.8875, 0.3886], ["B", "18h", 0.1601, 0.8399, 0.1409], ["C", "6c", 0, 0, 0.1307]], "relaxed_in": "r²SCAN", "starting_structure": "a calculated one from the Open Quantum Materials Database", "slab": {"atoms": 42, "thickness_A": 12.2, "surface_cell": {"a": 5.54, "b": 5.54, "gamma": 120.0}}}, "values": {"surface_energy_J_per_m2": 3.0, "work_function_eV": 5.45, "tensile_surface_stress_averaged_over_directions_N_per_m": -0.3, "outer_atoms_move_out_from_slab_middle_A": {"B": -0.34}}, "ground_state": {"method": "r²SCAN", "program": "dft", "energy_above_hull_meV_per_atom": 54, "magnetic_order": "none"}, "run_times": {"this_property": ["The learned potential PET-OMat, first guess at the structure, which DFT may not use (14 atoms): 11 s on 4 vCPUs (Intel Xeon).", "The learned potential PET-OMat, screening and relaxations of candidate slabs, 3 runs (at most 112 atoms): from 1.8 min (1 face) to 8.0 min (12 faces) on 16 vCPUs (AMD EPYC), summing to 12 min.", "r²SCAN relaxation in a fixed cell, 4 runs (cell with vacuum): from 9 s (42 atoms, 49 k-points, 5 steps) to 74 s (84 atoms, 28 k-points, 10 steps) on 16 vCPUs (AMD EPYC), summing to 2.2 min.", "r²SCAN single point, 8 runs: from 10 s (14 atoms, 1,815 k-points) to 83 s (84 atoms, 66 k-points, cell with vacuum) on 16 vCPUs (AMD EPYC), summing to 4.3 min.", "Together these used 5.0 vCPU-hours.", "These runs were for 4 cuts of its faces together."]}}